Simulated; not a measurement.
{"formula": "C2H10Ce2F10N2", "space_group": "C2/c", "property": "vacancy", "of": {"defect": "N vacancy", "charge": 0}, "method": {"name": "r²SCAN+rVV10 supercell, relaxed in a fixed cell", "program": "dft", "known_error": "In 25 pure metals the vacancy's energy was 0.3 eV from the measured one on average and up to 1.1 eV off, and five vacancies other than O's in compounds with a gap were 0.2 to 1.1 eV too low; no alloy or metallic compound was checked, and of magnetic compounds only two oxides, whose O vacancies were 0.3 and 0.9 eV too high."}, "notes": ["It is in a supercell of 104 atoms that repeats every 8.6 Å.", "Without a U, a semilocal functional misjudges the 4f shell of Ce. So a vacancy that changes the number of 4f electrons may be 1 eV or more off, and in an oxide one that adds to them is probably too cheap.", "In the compound the chemical potential of N is at most its element's, and wherever it is lower, the vacancy costs less by as much.", "This functional tends to spread electrons that may really be localised, with a distortion and a deep level, and no starting structure was made to localise a single one.", "Only the neutral defect was calculated, though in a crystal with a gap a charged one may cost less.", "The remaining notes are on the crystal's structure and ground state.", "The gap in r²SCAN+rVV10 is typically 20 to 30% too narrow, by our tests."], "values": {"formation_energy_with_its_atom_put_in_its_element_eV": 0.72, "the_same_with_no_atom_moved_eV": 9.62, "element_as": "N₂ molecules", "change_of_net_moment_muB": null}, "structure": {"cell": {"a": 15.71, "b": 7.046, "c": 8.674, "beta": 90.84}, "sites": [["N", "8f", 0.0449, 0.2456, 0.4878], ["H", "8f", -0.001, 0.3086, 0.4173], ["H", "8f", 0.0437, 0.1109, 0.8726], ["H", "8f", 0.0626, 0.0159, 0.6363], ["H", "8f", 0.0632, 0.3439, 0.5695], ["H", "8f", 0.0978, 0.2152, 0.4234], ["Ce", "8f", 0.2202, 0.4076, 0.1707], ["C", "8f", 0.012, 0.0715, 0.5615], ["F", "8f", 0.0805, 0.4279, 0.1709], ["F", "8f", 0.1692, 0.1138, 0.2924], ["F", "8f", 0.1752, 0.1798, 0.9997], ["F", "8f", 0.1795, 0.2729, 0.7068], ["F", "8f", 0.1975, 0.4515, 0.4299]], "relaxed_in": "r²SCAN+rVV10", "starting_structure": "a measured one from the Crystallography Open Database"}, "ground_state": {"method": "r²SCAN+rVV10", "program": "dft", "energy_above_hull_meV_per_atom": 97, "magnetic_order": "none"}, "notes_on_the_results": {"notes": ["Relaxing moves the nearest atoms: 3 H by between 0.74 Å inwards and 1.43 Å outwards. The distances that shorten by 0.4 Å or more, to under 3.6 Å, are 1 C–H from 2.08 to 1.09 Å, 1 Ce–H from 3.23 to 2.62 Å, 2 F–H from 1.72 to 1.05 Å, 1 Ce–H from 3.69 to 3.14 Å, 1 F–H from 2.64 to 1.23 Å, 1 F–H from 2.29 to 1.29 Å and 32 more, which may include new bonds.", "It has no moment in this cell, where both spins share an odd number of electrons equally, though a lone vacancy would have at least one unpaired. A state with 0.7 μB lies 0.13 eV lower in this cell. It was set aside, since it lies higher once each has its estimated correction for band filling. That estimate is rough for such a vacancy, so its moment is unsure. The crystal's gap in r²SCAN+rVV10 is 2.64 eV, and the vacancy leaves 1.0 electrons in the conduction band or near it. Further filled levels lie up to about 0.1 eV above the valence band. Electrons or holes crowd the band of so small a cell, and an estimate of that, 0.26 eV, has been taken off the energy. Even so, the vacancy's energy can lie 0.5 eV from a lone one's.", "A learned potential (PET-OMat) gave DFT its first guess. It also pushed the atoms around this vacancy to look for other minima, and the lowest that it reached in that way led DFT to the form that counts. Such a search can miss a still lower one. Also relaxed: the same site from its first guess, 0.38 eV higher (its largest move is H's 1.51 Å, its shortest new contact is F–H at 1.00 Å and its highest filled level lies about 2.9 eV above the valence band)."]}, "run_times": {"this_property": ["The learned potential PET-OMat, relaxations of a supercell with a vacancy (103 atoms, 1 defect position): 5.8 min on 16 vCPUs (AMD EPYC).", "r²SCAN+rVV10 relaxation in a fixed cell, 7 runs (8 k-points): from 31 s (104 atoms, 6 steps) to 2.3 min (103 atoms, spin-polarised, 6 steps) on 16 vCPUs, summing to 7.8 min.", "r²SCAN+rVV10 single point, 10 runs: from 8 s (52 atoms, 16 k-points) to 96 s (103 atoms, 8 k-points, spin-polarised) on 16 vCPUs (AMD EPYC), summing to 6.6 min.", "Together these used 5.4 vCPU-hours.", "Its runs, timed or not, include those on the perfect crystal, but not any shared ones behind its element's energy."]}}